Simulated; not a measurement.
{"formula": "Fe4Sb3", "space_group": "C2/m", "property": "relaxed structure and formation energy", "method": {"name": "r²SCAN", "program": "dft", "known_error": "On magnetic metals in our tests, it missed measured formation enthalpies by 0.08 eV per atom and volumes by 2% on average. Its competing phases and elements may have used any of our builds. Put on one zero, their energies agreed within 0.13 meV per atom in nine of ten, but about one magnetic run in fifty ended in another state."}, "notes": ["The values with spin–orbit coupling rest on a further run, with no atom moved and the spins started along c. All the others leave it out.", "The hull is built from a list of measured and predicted phases of these elements, in the same method. Most of those were relaxed by a learned potential and then loosely by DFT, which in a few left the potential's cell as it was.", "In our tests the cohesive energies of 22 transition metals missed by 0.4 eV per atom on average, and a compound carries its elements' errors in proportion.", "The states at the Fermi level are averaged over about 0.1 eV.", "A label such as Fe1 counts that element's sites, in the structure's order.", "Our list of phases has no other structure of this formula, so none was compared.", "r²SCAN puts the magnetic metals Cr, Fe and Co too low in energy beside many of their compounds, so one that has been made can seem unstable, most of all where that element is among its competing phases. In our tests, the formation energies of CoSb, Co₂P, Zr₂Co, HfCo₂, FeGe, FeSi and Cr₃Si lay about 0.1 to 0.2 eV per atom above measured ones, but those of Pt's alloys with Cr or Fe (CrPt₃, FePt, FePt₃ and Fe₃Pt) lay about as far below.", "r²SCAN can give a metal moments that are too large, or that the real one lacks, and can choose the wrong order."], "caution": "Some of these results are doubtful; see the notes after them.", "values": {"formation_energy_eV_per_atom": 0.102, "energy_above_hull_meV_per_atom": 102, "cohesive_energy_eV_per_atom": 3.65, "band_gap_eV": 0.0, "states_at_fermi_level_per_eV_per_atom": 0.45, "unenhanced_sommerfeld_coefficient_mJ_per_K2_per_mol_of_atoms": 1.07, "density_g_per_cm3": 7.85, "volume_Å3_per_atom": 17.78, "magnetic_order": "ferromagnetic", "kind_of_order_is_decided_in_this_method": true, "net_moment_μB_per_formula_unit": 10.31, "formation_energy_with_spin_orbit_eV_per_atom": 0.105, "band_gap_with_spin_orbit_eV": 0.0, "states_at_fermi_level_with_spin_orbit_per_eV_per_atom": 0.46, "dimensions_of_bonding": 3, "is_polar": false, "nearest_neighbours_Å": {"Fe–Fe": 2.41, "Fe–Sb": 2.6}, "neighbours": {"Fe1": "6 Sb (2 at 2.60 and 4 at 2.73 Å) and 2 Fe at 2.62 Å", "Fe2": "8 Fe (4 at 2.50 and 4 at 2.76 Å) and 4 Sb (2 at 2.65 and 2 at 2.77 Å) [cuboctahedron]", "Fe3": "2 Fe at 2.60 and 2.62 Å and 6 Sb at 2.64 to 2.76 Å", "Fe4": "4 Fe (1 at 2.41, 1 at 2.43 and 2 at 2.50 Å) and 5 Sb (2 at 2.78, 1 at 2.79 and 2 at 2.88 Å)", "Fe5": "5 Fe at 2.41 to 2.76 Å and 5 Sb (2 at 2.73, 2 at 2.75 and 1 at 2.77 Å)", "Sb1": "7 Fe at 2.60 to 2.78 Å", "Sb2": "8 Fe at 2.73 to 2.88 Å", "Sb3": "6 Fe (1 at 2.69, 4 at 2.73 and 1 at 2.77 Å)"}, "shortest_distances_of_other_pairs_Å": {"Sb–Sb": 3.41}, "lowest_mixture_of_other_formulas": [{"formula": "Fe", "share_of_atoms": 0.571}, {"formula": "Sb", "share_of_atoms": 0.429}], "energy_above_that_mixture_meV_per_atom": 102}, "structure": {"cell": {"a": 12.695, "b": 4.01, "c": 10.292, "beta": 108.14}, "sites": [["Fe", "2a", 0, 0, 0], ["Fe", "2c", 0, 0, 0.5], ["Fe", "4i", 0.2071, 0, 0.1564], ["Fe", "4i", 0.396, 0, 0.5396], ["Fe", "4i", 0.4125, 0, 0.3127], ["Sb", "4i", 0.0441, 0, 0.2646], ["Sb", "4i", 0.2223, 0, 0.6516], ["Sb", "4i", 0.3639, 0, 0.031]], "relaxed_in": "r²SCAN", "before_relaxation": {"source": "a guess, made by putting other elements into a known structure and scaling its cell", "space_group": "C2/m", "cell": {"a": 14.344, "b": 3.898, "c": 10.364, "beta": 103.85}, "sites": [["Fe", "2a", 0, 0, 0], ["Fe", "2c", 0, 0, 0.5], ["Fe", "4i", 0.2172, 0, 0.166], ["Fe", "4i", 0.3431, 0, 0.5498], ["Fe", "4i", 0.4322, 0, 0.2876], ["Sb", "4i", 0.0625, 0, 0.2733], ["Sb", "4i", 0.1865, 0, 0.6534], ["Sb", "4i", 0.3616, 0, 0.0208]]}}, "notes_on_the_results": {"notes": ["DFT reaches this structure both by itself and after a learned potential has taken the relaxation's first steps. No distortion of lower symmetry was looked for, except any that an order of spins or orbitals brings, so the crystal may be unstable against one.", "The crystal's relaxation moved far from the starting structure.", "The formation energy is relative to ferromagnetic bcc Fe and rhombohedral Sb."]}, "run_times": {"relaxation_and_ground_state": ["The learned potential PET-OMat, first guess at the structure, which DFT may not use (14 atoms): 11 s on 4 vCPUs (AMD EPYC).", "r²SCAN single point, 2 runs (14 atoms, spin-polarised): 34 s (48 k-points) and 48 s (36 k-points) on 4 vCPUs (Intel Xeon).", "r²SCAN single point, 55 runs: from 13 s (14 atoms, 180 k-points, spin-polarised, light settings) to 2.3 min (28 atoms, 120 k-points, spin-polarised, light settings) on 16 vCPUs, summing to 48 min.", "r²SCAN relaxation, 8 runs (spin-polarised): from 10 s (14 atoms, 81 k-points, 3 steps) to 2.8 min (56 atoms, 36 k-points, 7 steps) on 16 vCPUs (Intel Xeon), summing to 12 min.", "r²SCAN single point with band energies (14 atoms, 400 k-points, bands at 282 k-points, spin-polarised): 2.9 min on 16 vCPUs (Intel Xeon).", "r²SCAN single point with density of states (14 atoms, 108 k-points, 864-point k-mesh for the density of states, spin-polarised): 66 s on 16 vCPUs (Intel Xeon).", "r²SCAN+SOC single point with density of states (14 atoms, 108 k-points, 864-point k-mesh for the density of states): 98 s on 16 vCPUs (AMD EPYC).", "Together these used 18 vCPU-hours."]}}